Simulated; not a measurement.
{"formula": "CsKNaH3", "space_group": "P2_1/m", "property": "effective masses", "method": {"name": "r²SCAN without spin–orbit coupling or phonons, as the bare bands' conductivity masses, averaged over each edge's carriers at 300 K", "program": "The DFT code and BoltzTraP2 26.3.1", "known_error": "In our tests against HSE06 with spin–orbit coupling, r²SCAN's mean masses were 8% off for the electrons of 12 semiconductors and 13% off for the holes of nine, which were mostly too light."}, "notes": ["A carrier's mass is the harmonic mean over directions.", "The distance to the next band is the least at one k-point, among the states within 0.1 eV of the edge.", "Coordinates of k are in the reciprocal axes of the conventional cell.", "The remaining notes are on the crystal's structure and ground state.", "The gap in r²SCAN is typically 20 to 30% too narrow, by our tests."], "structure": {"cell": {"a": 6.867, "b": 4.118, "c": 9.638, "beta": 101.63}, "sites": [["Cs", "2e", 0.1569, 0.25, 0.1811], ["K", "2e", 0.7372, 0.25, 0.4431], ["Na", "2e", 0.3773, 0.25, 0.8573], ["H", "2e", 0.0691, 0.25, 0.6725], ["H", "2e", 0.5373, 0.25, 0.6694], ["H", "2e", 0.6885, 0.25, 0.0464]], "relaxed_in": "r²SCAN", "starting_structure": "a calculated one from the Alexandria database"}, "values": {"electron_mass_mₑ": 0.62, "electron_masses_by_direction_mₑ": {"at 4° from c": 0.51, "along b": 0.63, "at 4° from the normal to the bc plane": 0.79}, "electron_density_of_states_mass_mₑ": 0.9, "effective_density_of_conduction_states_at_300_K_per_cm3": 2.1e+19, "conduction_bottom_at": "zone-boundary point k = (0, 0, 0.5)", "distance_to_the_next_conduction_band_eV": 0.01, "hole_mass_mₑ": 1.8, "hole_masses_by_direction_mₑ": {"at 11° from [101]": 1.4, "at 8° from [10−1]": 2.0, "along b": 2.0}, "hole_density_of_states_mass_mₑ": 1.6, "effective_density_of_valence_states_at_300_K_per_cm3": 5.2e+19, "valence_top_at": "zone-boundary point k = (0.5, 0, −0.5)", "distance_to_the_next_valence_band_eV": 0.35}, "ground_state": {"method": "r²SCAN", "program": "dft", "energy_above_hull_meV_per_atom": 21, "magnetic_order": "none"}, "run_times": {"this_property": ["r²SCAN single point with band energies, 5 runs (12 atoms, 36 k-points): from 5 s (bands at 262 k-points) to 12 s (bands at 320 k-points) on 16 vCPUs, summing to 37 s.", "r²SCAN single point with band energies (12 atoms, 36 k-points, bands at 1 k-point): 12 s on 4 vCPUs (Intel Xeon).", "BoltzTraP2, band interpolation and Boltzmann transport (12 atoms, 4 bands, 578 irreducible k-points): 5 s on 4 vCPUs (AMD EPYC).", "Together these used 11 vCPU-minutes."]}}